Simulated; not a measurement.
{"molecule": "YCl3(PH3)", "what": "The cross section and rate for the ionisation of trichloro(phosphine)yttrium by electrons, with its polarisability, in the gas", "formula": "H3Cl3PY", "ligands": {"PH3": "phosphine"}, "about": "Each species is calculated as one molecule in vacuum, in its lowest form found. Molecules are chosen to fill series, and some have never been made.", "series": ["The ions of MCl3(PH3), in the gas", "The ions of YCl3L (L neutral), in the gas"], "method": {"structure": "The lowest form found of the neutral, a singlet, from starts that the learned potential OrbMol-v2 proposed. It was relaxed in ωB97X-D3(BJ), in PySCF.", "cross_section": "The binary-encounter-Bethe (BEB) model of Kim and Rudd (Phys. Rev. A 50, 3954), a formula with no fitted constant, on the binding and kinetic energies of Hartree–Fock orbitals from PySCF 2.15.1. Those are in def2-TZVP. The level with the largest share (95%) of the orbital that ωB97X-D3(BJ)'s ion lacks is moved to ωB97M-V's vertical ionisation energy, as is any that lies above that, and the others keep Hartree–Fock's energies, which are often too deep. The rates depend strongly on those levels, so they're rougher than the peak. It's the total over all the ions that a collision gives, but leaves out excitation followed by autoionisation. Orbitals of like energies are listed together. Atoms beyond Ne have that basis uncontracted, and SBKJC core potentials, after Huo and Kim (Chem. Phys. Lett. 319, 576). Ionisation from those cores is left out.", "on_G₀W₀'s_levels": "The same sum, on ωB97X-D3(BJ)'s orbitals in that basis, with their binding energies from PySCF's G₀W₀ (density-fitted, by analytic continuation), and with no level moved. Each estimates a band of the photoelectron spectrum, without spin–orbit coupling, though beyond about 20 eV a real band often breaks up into satellites. Levels that DFT puts deeper than 40 eV only keep DFT's energies, and are marked so. A level's make-up is Löwdin's, in the free atoms' orbitals.", "dipole_and_polarisability": "ωB97M-V without its VV10 term, in PySCF, with all electrons in x2c-TZVPPall and diffuse functions. The polarisability is the electronic part alone, from the dipole in small static fields."}, "checks_against_measurements": ["On 1 measured peak cross section of a transition metal's compound, BEB on Hartree–Fock's levels is off by 0.30 Å² (2.0%), but that is too few to judge. BEB on G₀W₀'s levels is off by 9.7%.", "The rates, and the cross sections away from the peak, aren't checked.", "On 23 measured first photoelectron bands of transition metals' compounds (mostly closed shells), G₀W₀ is off by a mean of 0.25 eV (2.6%) and at most 0.7 eV, which passes the limit of 5% that was set beforehand. Their deeper levels aren't checked.", "On 16 measured polarisabilities (of hydrides, halides, three metallocenes and OsO4), ωB97M-V is off by a mean of 0.31 Å³ (3.6%), which passes the limit of 6% that was set beforehand, as do its trends. It had no case like this one, so this counts as unchecked."], "vertical_ionisation_energy_eV": {"ωB97M-V": 11.06, "PBE0-D3(BJ)": 10.43, "r²SCAN-D4": 10.13, "B2GP-PLYP-D3(BJ)": 10.82, "CCSD(T)": 11.14}, "Hartree–Fock_orbitals_[binding_eV,kinetic_eV,electrons]": [[11.9, 22.2, 4, "moved to the ionisation energy"], [12.2, 22.2, 8], [12.9, 24.1, 4], [13.1, 19.9, 2], [13.5, 19.7, 2], [16.3, 16.8, 4], [25.2, 10.3, 2], [28.0, 16.8, 4], [28.5, 14.7, 2], [36.8, 35.1, 6], [61.9, 24.4, 2]], "BEB_cross_section_Å²": {"12 eV": 0.235, "15 eV": 2.72, "20 eV": 7.28, "30 eV": 12.9, "50 eV": 17.1, "70 eV": 17.8, "100 eV": 16.9, "200 eV": 13.0, "500 eV": 7.43, "1000 eV": 4.45}, "its_peak": {"eV": 68, "Å²": 17.8}, "BEB_rate_coefficient_for_Maxwellian_electrons_m³_per_s": {"kT = 2 eV": {"value": 3.5e-16, "with_the_methods'_highest_and_lowest_ionisation_energies": [3.4e-16, 4.6e-16]}, "kT = 3 eV": {"value": 3.4e-15, "with_the_methods'_highest_and_lowest_ionisation_energies": [3.4e-15, 4.1e-15]}, "kT = 5 eV": {"value": 2.4e-14, "with_the_methods'_highest_and_lowest_ionisation_energies": [2.4e-14, 2.7e-14]}, "kT = 10 eV": {"value": 1.3e-13, "with_the_methods'_highest_and_lowest_ionisation_energies": [1.3e-13, 1.4e-13]}}, "on_G₀W₀'s_levels": {"G₀W₀_levels_[binding_eV,kinetic_eV,electrons,make-up]": [[11.2, 22.5, 4, "95% Cl 3p"], [11.5, 22.6, 8, "92% Cl 3p"], [12.0, 24.0, 4, "84% Cl 3p"], [12.3, 22.5, 2, "72% Cl 3p"], [12.8, 17.1, 2, "53% P 3p, 25% Cl 3p"], [15.7, 16.8, 4, "49% H 1s, 46% P 3p"], [22.8, 10.4, 2, "57% P 3s, 37% H 1s"], [23.6, 16.6, 4, "91% Cl 3s"], [23.8, 14.8, 2, "86% Cl 3s"], [33.3, 35.3, 6, "96% Y 4p"], [54.8, 24.5, 2, "98% Y 4s", "DFT's"]], "BEB_cross_section_Å²": {"12 eV": 0.402, "15 eV": 3.55, "20 eV": 8.49, "30 eV": 14.7, "50 eV": 19.1, "70 eV": 19.7, "100 eV": 18.6, "200 eV": 14.2, "500 eV": 8.03, "1000 eV": 4.79}, "its_peak": {"eV": 66, "Å²": 19.7}, "BEB_rate_coefficient_for_Maxwellian_electrons_m³_per_s": {"kT = 2 eV": 4.6e-16, "kT = 3 eV": 4.3e-15, "kT = 5 eV": 2.9e-14, "kT = 10 eV": 1.5e-13}, "agreement": "Its first level, at 11.19 eV, is 1% above ωB97M-V's vertical ionisation energy without its spin–orbit shift. Its peak is 11% above that on Hartree–Fock's levels, and its rate at kT = 3 eV is 25% above theirs."}, "in_ωB97M-V": {"dipole_moment_D": 3.88, "mean_polarisability_Å³": 16.0}, "atoms_in_ωB97X-D3(BJ)_Å": "Y 0.000 0.000 0.000; Cl 1.904 -1.355 -0.742; Cl -1.271 1.311 -1.637; Cl -0.801 -0.201 2.309; P 1.729 2.167 0.663; H 2.735 1.924 1.612; H 2.506 2.729 -0.363; H 1.174 3.338 1.205", "run_times": ["ωB97X-D3(BJ) relaxations of a neutral species, with its vibrations, and its single points in four functionals and with spin–orbit coupling, and its ions at that structure, its Hartree–Fock orbitals and its dipole in small fields, in PySCF (8 atoms): 455 s on 8 vCPUs (AMD EPYC).", "ωB97X-D3(BJ) single points of a neutral and its cation, with the neutral's Hartree–Fock orbitals and G0W0 levels, in PySCF (8 atoms): 111 s on 4 vCPUs (Intel Xeon)."]}